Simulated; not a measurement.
{"formula": "MnP4O12", "space_group": "Pbcn", "property": "refractive index and optical absorption", "method": {"name": "r²SCAN+U by independent particles, moved to HSE06's gap, without excitons, local fields, phonons or spin–orbit coupling", "program": "dft", "known_error": "We have no test on magnets, and in our tests on 54 other crystals with direct gaps over 1.2 eV, it missed the refractive index measured below the gap by 3% on average."}, "notes": ["In a magnet one shift for all transitions is crude, and those within an ion's own shell, which colour many such crystals, are missing.", "The onsets share the error of HSE06's gap. In our tests on 44 magnetic insulators of 3d metals, HSE06 missed the measured gap, mostly an edge of absorption, by 0.7 eV on average, and was usually too wide.", "Coordinates of k are in the reciprocal axes of the conventional cell.", "The remaining notes are on the crystal's structure and ground state.", "In our tests on oxides, the gap in r²SCAN with a U missed measured ones by 0.5 eV on average, and was about as often too wide as too narrow.", "r²SCAN+U can choose the wrong magnetic order, or give one to a crystal that really has none."], "caution": "The crystal's structure or ground state is in some doubt; see the notes after the results.", "structure": {"cell": {"a": 12.614, "b": 8.231, "c": 8.729}, "sites": [["Mn", "4c", 0, 0.1421, 0.25], ["P", "8d", 0.1461, 0.3143, 0.0031], ["P", "8d", 0.1493, 0.0415, 0.5162], ["O", "8d", 0.0622, 0.2991, 0.1271], ["O", "8d", 0.0625, 0.0291, 0.6348], ["O", "8d", 0.1257, 0.4091, 0.8663], ["O", "8d", 0.1211, 0.1442, 0.3788], ["O", "8d", 0.1846, 0.1316, 0.9623], ["O", "8d", 0.2485, 0.1219, 0.5933]], "relaxed_in": "r²SCAN+U (U = 1.7 eV on Mn)", "starting_structure": "a calculated one from the Materials Project"}, "values": {"refractive_index_at_long_wavelengths": 1.75, "electronic_permittivity": 3.05, "refractive_index_at_589_nm": 1.82, "refractive_index_at_589_nm_by_polarisation": {"along a": 1.79, "along b": 1.75, "along c": 1.91}, "birefringence_at_long_wavelengths": 0.122, "birefringence_at_589_nm": 0.16, "abbe_number": 11, "onset_of_direct_absorption_at_1_per_μm_eV": 3.11, "onset_above_band_gap_eV": 0.01, "onset_of_direct_absorption_at_10_per_μm_eV": 3.22, "direct_absorption_at_589_nm_per_μm": 0, "efficiency_of_an_ideal_solar_cell_0.5_μm_thick_by_direct_absorption_percent": 2.9}, "ground_state": {"method": "r²SCAN+U", "program": "dft", "energy_above_hull_meV_per_atom": 32, "magnetic_order": "ferromagnetic", "kind_of_order_is_decided_in_this_method": false}, "notes_on_the_results": {"notes": ["Every transition is moved up by 1.14 eV, which makes the least direct gap 3.10 eV, as in HSE06. That is also its band gap.", "The transition across r²SCAN+U's least direct gap, at a point near k = (0, 0, 0.37), is weak: its Kane energy 2|p|²/m is 0.04 eV, as a mean over polarisations (0.06 along a, 0.06 along b and 0.01 along c). Several states lie at each end, and the Kane energy is summed over those at one end. The first transition at that point whose mean Kane energy is 1 eV or more lies 1.17 eV higher.", "The polarisations' onsets lie close together: their spread, from where one reaches 1 per μm to where all do, is 0.01 eV.", "Up to 10 eV, the mean ε₂, smoothed by 0.1 eV, has 5 peaks, of which the lowest in energy and the most prominent are 2.3 at 3.4 eV, 2.4 at 4.3 eV, 2.1 at 5.5 eV and 1.0 at 9.5 eV.", "Sunlight (AM1.5G) offers 1.3 mA/cm² above the band gap of 3.10 eV, of which a film 500 nm thick on a mirror, with no reflection at its front, absorbs 1.1. With only the radiative loss of a perfect absorber with that gap, a film's efficiency would be 2.9%.", "The remaining notes are on the crystal's structure and ground state.", "The magnetic order is undecided, since the lowest states are too close to rank with confidence.", "The gap depends on the order: in r²SCAN+U and on the same k-points, another state, with opposed spins and no net moment, has a gap that is 0.06 eV wider."]}, "run_times": {"this_property": ["HSE06 single point with band energies (68 atoms, 8 k-points, bands at 7 k-points, spin-polarised): 73 s on 32 vCPUs (AMD EPYC).", "r²SCAN+U single point with independent-particle optics (68 atoms, 48 k-points, 24-point k-mesh for the optics, 436 bands, k·p interpolation between the k-points, spin-polarised): 5.5 min on 16 vCPUs (Intel Xeon).", "r²SCAN+U single point with independent-particle optics (68 atoms, 48 k-points, 1 k-point for the optics, 114 empty bands, spin-polarised): 2.9 min on 16 vCPUs (Intel Xeon).", "Together these used 2.9 vCPU-hours."]}}